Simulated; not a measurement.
{"formula": "Na3RuH7", "space_group": "P4_2/mnm", "property": "spin–orbit splittings at the band edges", "method": {"name": "r²SCAN with spin–orbit coupling", "program": "dft", "known_error": "In our tests on 11 semiconductors with no atom heavier than tellurium, r²SCAN's split-off energies were typically 5% under the measured ones (in Carrier and Wei, arXiv:cond-mat/0403409), while its gaps are usually too narrow, and its spin splittings have had only one test against measurement (Sakano et al., arXiv:1205.3005)."}, "notes": ["The bands, and so the gap, were made self-consistent with spin–orbit coupling, with no atom moved.", "The crystal has an inversion, which with time reversal keeps every level twofold, so no band's spins are split.", "Coordinates of k are in the reciprocal axes of the conventional cell.", "The remaining notes are on the crystal's structure and ground state.", "The gap in r²SCAN is typically 20 to 30% too narrow, by our tests."], "values": {"r²SCAN_gap_without_the_coupling_eV": 2.9, "r²SCAN_gap_with_the_coupling_eV": 2.87, "valence_top_at": "near k = (0, 0, 0.08)", "conduction_bottom_at": "near k = (0, 0, 0.29)", "valence_spin_splitting_meV": 0, "valence_spin_splitting_coefficient_α_eV_Å": 0, "conduction_spin_splitting_meV": 0, "conduction_spin_splitting_coefficient_α_eV_Å": 0}, "structure": {"cell": {"a": 9.477, "c": 5.244}, "sites": [["Na", "4f", 0.1158, 0.1158, 0], ["Na", "8i", 0.2003, 0.4663, 0], ["Ru", "4g", 0.2018, 0.7982, 0], ["H", "4g", 0.3248, 0.6752, 0], ["H", "8i", 0.0688, 0.6747, 0], ["H", "8j", 0.2577, 0.2577, 0.207], ["H", "8j", 0.3955, 0.3955, 0.3027]], "relaxed_in": "r²SCAN", "starting_structure": "a measured one, of the deuterated compound, from the Crystallography Open Database"}, "ground_state": {"method": "r²SCAN", "program": "dft", "energy_above_hull_meV_per_atom": 0, "magnetic_order": "none"}, "notes_on_the_results": {"notes": ["Without the coupling, neither edge is a threefold level that lies clear of the other bands, so no split-off energy is given."]}, "run_times": {"this_property": ["r²SCAN+SOC single point with band energies (44 atoms, 24 k-points, with a search for the band edges over many further k-points): 18 s on 16 vCPUs (AMD EPYC)."]}}